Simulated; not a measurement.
{"formula": "RbLiZnS2", "space_group": "I-4m2", "property": "relaxed structure and formation energy", "method": {"name": "r²SCAN", "program": "dft", "known_error": "On compounds other than oxides and halides in our tests, it missed measured formation enthalpies by 0.06 eV per atom and volumes by 1.6% on average. Its competing phases and elements may have used any of our builds. Put on one zero, their energies agreed within 0.13 meV per atom in nine of ten, but about one magnetic run in fifty ended in another state."}, "notes": ["A learned potential took the relaxation's first steps, and DFT finished it. No distortion of lower symmetry was looked for, except any that an order of spins or orbitals brings, so the crystal may be unstable against one.", "The hull is built from a list of measured and predicted phases of these elements, in the same method. Most of those were relaxed by a learned potential and then loosely by DFT, which in a few left the potential's cell as it was.", "The formation energy is relative to bcc Rb, bcc Li, hcp Zn and orthorhombic S₈.", "Our list of phases has no other structure of this formula, so none was compared.", "The relaxed crystal is itself among the listed phases, one from the Materials Project.", "The gap in r²SCAN is typically 20 to 30% too narrow, by our tests."], "values": {"formation_energy_eV_per_atom": -1.325, "energy_above_hull_meV_per_atom": 0, "cohesive_energy_eV_per_atom": 3.27, "band_gap_eV": 3.13, "gap_is_direct": true, "least_direct_gap_eV": 3.13, "density_g_per_cm3": 3.41, "volume_Å3_per_atom": 21.6, "magnetic_order": "none", "dimensions_of_bonding": 3, "is_polar": false, "nearest_neighbours_Å": {"Li–S": 2.39, "Zn–S": 2.39, "Rb–S": 3.5}, "neighbours": {"Rb": "8 S at 3.50 Å [RbS₈ cube]", "Li": "4 S at 2.39 Å and 4 Zn at 2.82 Å [LiS₄ tetrahedron]", "Zn": "4 S at 2.39 Å and 4 Li at 2.82 Å [ZnS₄ tetrahedron]", "S": "2 Li at 2.39 Å, 2 Zn at 2.39 Å and 4 Rb at 3.50 Å"}, "shortest_distances_of_other_pairs_Å": {"Rb–Li": 3.94, "Rb–Zn": 3.94, "Rb–Rb": 3.98, "Li–Li": 3.98, "Zn–Zn": 3.98}, "lowest_mixture_of_other_formulas": [{"formula": "Rb2Zn3S4", "space_group": "Ibam", "share_of_atoms": 0.45, "formation_energy_eV_per_atom": -1.156, "structure_is_from": "the Materials Project"}, {"formula": "Li2S", "space_group": "Fm-3m", "share_of_atoms": 0.3, "formation_energy_eV_per_atom": -1.511, "structure_is_from": "the Materials Project"}, {"formula": "Rb2ZnS2", "space_group": "Ibam", "share_of_atoms": 0.25, "formation_energy_eV_per_atom": -1.251, "structure_is_by_analogy": true}], "energy_above_that_mixture_meV_per_atom": -38}, "structure": {"cell": {"a": 3.985, "c": 13.603}, "sites": [["Rb", "2a", 0, 0, 0], ["Li", "2c", 0, 0.5, 0.25], ["Zn", "2d", 0, 0.5, 0.75], ["S", "4e", 0, 0, 0.3472]], "relaxed_in": "r²SCAN", "before_relaxation": {"source": "a calculated one from the Materials Project", "space_group": "I-4m2", "cell": {"a": 4.025, "c": 13.761}, "sites": [["Rb", "2a", 0, 0, 0], ["Li", "2c", 0, 0.5, 0.25], ["Zn", "2d", 0, 0.5, 0.75], ["S", "4e", 0, 0, 0.3471]]}}, "notes_on_the_results": {"notes": ["Through its 4 S, Li shares edges with 4 Zn, and corners with 4 Li (Li–S–Li 113°). Through its 4 S, Zn shares edges with 4 Li, and corners with 4 Zn (Zn–S–Zn 113°). That count leaves out Rb.", "No moments survive from a start with parallel spins.", "The band gap is direct, at Γ."]}, "run_times": {"relaxation_and_ground_state": ["r²SCAN single point, 2 runs (5 atoms): 7 s (400 k-points) and 8 s (100 k-points, spin-polarised) on 4 vCPUs (Intel Xeon).", "r²SCAN relaxation (5 atoms, 100 k-points, 4 steps): 7 s on 4 vCPUs (Intel Xeon).", "r²SCAN single point with band energies, 2 runs (5 atoms, 100 k-points): 4 s (bands at 10 k-points) and 6 s (bands at 60 k-points) on 4 vCPUs (Intel Xeon).", "Together these used 2.1 vCPU-minutes."]}}